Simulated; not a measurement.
{"formula": "IrAuSb4", "space_group": "P2_1/c", "property": "orbital make-up of the electronic states", "method": {"name": "r²SCAN, with Löwdin's projections of the states", "program": "our DFT code", "known_error": "In our tests on 61 crystals, our DFT code and VASP agreed within 0.05 eV on a centre and 1 point on a share nine times in ten, but another choice of orbitals often changes a share by 10 to 60% of itself, and typically moves a centre by 0.1 eV, or by 0.3 for an early metal's d and 0.7 for a metal's p."}, "notes": ["Our DFT code projects the states on free atoms' orbitals, made orthogonal by Löwdin's method, and our own script averages over energy, so counts and shares are approximate.", "A shell's centre is the mean energy of the middle 80% of its filled states, over all its element's atoms, and its marks are the means around their 10% and 90% points. Its count includes its share of the bonds, so a formally empty shell has one too.", "Energies are from the Fermi level, and states are counted down to −12 eV, or −17 for Sb 5s and Sb 5p. A shell may have gaps between its marks, so its centre is a mean and needn't be a level. Weight in a distant band can pull a mark far out, and the centre too.", "Densities of states are of both spins, and are converged to about 5%, except beside narrow peaks and in dips. Those at the Fermi level are averaged over about 0.1 eV, so beside a steep edge they take in its tail.", "The rest of the states lies in shells that aren't named, such as most elements' outer s, or in no orbital, as between the atoms. Most metals' empty p shells aren't projected on, so their neighbours' counts and shares take in part of that weight.", "These states are calculated without spin–orbit coupling, which would split Au 5d, Ir 5d and Sb 5p."], "structure": {"cell": {"a": 6.564, "b": 6.55, "c": 6.555, "beta": 90.52}, "sites": [["Ir", "2a", 0, 0, 0], ["Au", "2d", 0.5, 0, 0.5], ["Sb", "4e", 0.1111, 0.1297, 0.6318], ["Sb", "4e", 0.3645, 0.6195, 0.6156]], "relaxed_in": "r²SCAN", "starting_structure": "a calculated one from the Alexandria database"}, "values": {"filled_shells": {"Ir 5d": {"electrons_per_atom": 8.1, "centre_eV": -2.84, "lower_mark_eV": -5.2, "upper_mark_eV": -1.3}, "Au 5d": {"electrons_per_atom": 9.5, "centre_eV": -5.34, "lower_mark_eV": -6.4, "upper_mark_eV": -4.0}, "Sb 5s": {"electrons_per_atom": 1.7, "centre_eV": -9.34, "lower_mark_eV": -11.5, "upper_mark_eV": -3.9}, "Sb 5p": {"electrons_per_atom": 3.3, "centre_eV": -3.22, "lower_mark_eV": -7.1, "upper_mark_eV": -0.6}}, "states_at_the_fermi_level_per_eV_per_atom": 0.16, "mean_states_per_eV_per_atom_in_ranges_from_the_fermi_level": {"−1.5 to 0 eV": 0.57, "−0.3 to 0 eV": 0.33, "0 to 0.3 eV": 0.085, "0 to 1.5 eV": 0.33}, "shares_at_the_fermi_level_percent": {"Sb 5p": 74, "Ir 5d": 8, "Sb 5s": 6, "Au 5d": 3, "the rest": 8}, "states_at_the_fermi_level_per_eV_per_atom_of_its_element": {"Ir 5d": 0.079, "Au 5d": 0.03, "Sb 5s": 0.014, "Sb 5p": 0.18}}, "ground_state": {"method": "r²SCAN", "program": "our DFT code", "energy_above_hull_meV_per_atom": 27, "magnetic_order": "none"}, "notes_on_the_results": {"notes": ["Within 1.5 eV of the Fermi level the density of states, per eV and atom and averaged over about 0.1 eV, is highest (0.79) at −1.40 eV. Within 1.5 eV of the Fermi level it is lowest (0.079) at +0.15 eV."]}, "run_times": {"this_property": ["Our DFT code, r²SCAN single point with density of states (12 atoms, 6×6×6 k-mesh, 10×10×10 k-mesh for the density of states): 71 s on 16 vCPUs (AMD EPYC)."]}}